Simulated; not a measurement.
{"fragment": "CH3NH2", "formula": "CH5N", "face": "CsCl-type RuSi(110)", "about": "Part of a network of reactions for the thermal atomic layer deposition of RuSi on itself. The slab was cut from the crystal at rev-vdW-DF2's lattice (a = 2.931 Å), and is 6.3 Å thick, with its lowest 50% of atoms held and Ru and Si outermost. In rev-vdW-DF2 it had the lowest surface energy of 8 endings of 5 low-index faces that aren't polar, each in its smallest cell, at chemical potentials midway between those of the film's equilibria with its two neighbouring solids. In rev-vdW-DF2's tests of this slab with Cl, CO and an adatom, a finer k-mesh than the energies' moved an energy of adsorption by up to 0.03 eV (1.5%), a wider cell (where the site was the same) by 0.02 eV (1.1%), and more held layers by 0.04 eV (2.2%), where the percentages are of those energies' mean size. The film is taken to be this form of the crystal, though it may grow in another, or be amorphous.", "method": "Plane-wave PAW DFT. rev-vdW-DF2 made the structures and vibrations, from starts that learned potentials proposed, and r²SCAN+rVV10, optB88-vdW and RPBE are single points on those structures. optB88-vdW is close kin to rev-vdW-DF2, so their agreement shows little, and RPBE has no dispersion, so it binds large fragments too weakly. A star marks what is adsorbed. Each fragment is alone in its cell on a clean face, where a film that grows is crowded and rough. Energies are electronic, with no zero-point energy unless they say so. The slab is Ru32Si32, with its lowest 32 atoms held, in a cell of 0.97 nm² by 22.5 Å, with a dipole correction. Its k-mesh is 2×2 shifted for structures and 3×3 for energies, which are extrapolated from a Gaussian smearing of 0.2 eV. Each energy had a search for lower electronic states. rev-vdW-DF2's also tested for a magnet, and the other methods have spin only where it found one. Free molecules and solids were relaxed in rev-vdW-DF2 too, in cells and meshes of their own, and each method has one cutoff for them and the slab. Atoms count as bonded within 1.22 times the sum of their covalent radii plus 0.1 Å, and hollows of different stacking aren't told apart. Wavenumbers are with the slab held still, so by the reduced mass the stretch of a bond to one of its atoms is too low, by up to about half where that atom is much the lighter.", "search": "The learned potential PET-MAD relaxed 40 starts, which were made by docking it at random sites. It then tried 16 changes to the lowest. Another learned potential relaxed 96 more starts. DFT relaxed 4 of the proposed structures.", "known_errors": ["Against 9 binding energies of H, O and small molecules on Ru, Rh and Ir, derived from measurements, the mean absolute error was 0.33 eV (29% of the mean size) in rev-vdW-DF2, 0.49 (43%) in r²SCAN+rVV10, 0.33 (29%) in optB88-vdW and 0.29 (25%) in RPBE. In rev-vdW-DF2, all of them were too strong. RPBE's error is mostly that of NH₃ and two alkanes, which it binds too weakly or not at all. In rev-vdW-DF2, 7 differences between them of over 0.2 eV (0.61 on average) were 25% off, and 100% had the right sign. So rev-vdW-DF2 missed our pass mark (0.2 eV and 25%, with differences under 50% off and 85% right in sign). Trends between faces are barely tested. No measured case had a halogen, a precursor or a large ligand, or was on Mo or a compound.", "A random 75 early fragments were searched again, about three times as hard and from another seed. In rev-vdW-DF2 that found a state over 0.1 eV lower (3% of a mean formation energy) in 6 of them, by at most 0.8 eV. The larger ones among them had had about 50 to 65 starts on PET-MAD, where later ones have 112."], "adsorption_energy_eV": {"reaction": "CH3NH2(g) → CH3NH2*", "rev-vdW-DF2": -1.17, "r²SCAN+rVV10": -1.28, "optB88-vdW": -1.16, "RPBE": -0.5, "range": "0.78 eV, 76% of their mean size (0.12 eV without RPBE)", "signs": "agree"}, "formation_energy_eV": {"reaction": "CH4(g) + NH3(g) → CH3NH2* + H2(g)", "rev-vdW-DF2": -0.13, "r²SCAN+rVV10": -0.13, "optB88-vdW": -0.13, "RPBE": 0.66, "range": "0.79 eV, 301% of their mean size (0.00 eV without RPBE)", "signs": "differ, but only by RPBE's"}, "desorption": {"about": "Whole, by detailed balance with an ideal gas, assuming that every collision sticks with no barrier, on 15 sites a nm². It may react sooner. The adsorbate's atoms vibrate harmonically on a rigid slab, with imaginary modes and those under 50 cm⁻¹ raised to that, which understates the entropy of what is loosely bound.", "°C": [200, 300, 400], "rev-vdW-DF2_zero_point_change_on_adsorbing_eV": 0.09, "free_energy_of_adsorption_at_10_Pa_eV": {"rev-vdW-DF2": [0.11, 0.36, 0.6], "r²SCAN+rVV10": [-0.01, 0.24, 0.48], "optB88-vdW": [0.12, 0.37, 0.61], "RPBE": [0.77, 1.02, 1.26]}, "log10_rate_constant_per_s": {"rev-vdW-DF2": [5.3, 7.3, 8.6], "r²SCAN+rVV10": [4.1, 6.2, 7.7], "optB88-vdW": [5.4, 7.3, 8.6], "RPBE": [12.4, 13.1, 13.5], "range": [8.3, 6.9, 5.8], "range_without_RPBE": [1.3, 1.1, 0.9]}}, "in_rev-vdW-DF2": {"bonded": "N to 1 Ru", "bonds_to_the_slab_Å": {"N5–Ru(s)": [2.24]}, "own_bonds_Å": {"C1–H2": 1.1, "C1–H3": 1.1, "C1–H4": 1.1, "C1–N5": 1.48, "N5–H6": 1.03, "N5–H7": 1.02}, "bader_charge_e": 0.13, "bader_charges_e": {"C1": 0.3, "H2": 0.01, "H3": 0.03, "H4": 0.03, "N5": -0.97, "H6": 0.37, "H7": 0.37}, "work_function_eV": {"clean": 5.14, "with_it": 4.12}, "d_band_centre_of_the_bonded_atoms_when_clean_eV": -1.33, "largest_move_of_a_slab_atom_Å": 0.13, "wavenumbers_cm-1": "49 88 119 203 251 348 577 979 986 1012 1182 1296 1401 1444 1448 1584 2938 3013 3036 3330 3393", "structure_Å": "C1 0.00 0.00 3.07; H2 0.27 0.04 4.14; H3 -0.68 0.83 2.83; H4 -0.52 -0.94 2.86; N5 1.20 0.09 2.21; H6 1.71 0.96 2.41; H7 1.85 -0.67 2.44; Ru(s) 1.02 0.08 -0.02"}, "run_times": ["a search for a fragment's poses with the learned potential PET-MAD (71 atoms): 81 s on 16 vCPUs (AMD EPYC).", "relaxations with a learned potential, and not DFT (71 atoms): 11 s on one shared H100.", "rev-vdW-DF2 relaxation of a slab, 5 runs (64 to 71 atoms): 22 to 222 s each on 16 vCPUs (AMD EPYC).", "rev-vdW-DF2 single point on a slab, with a search for lower electronic states, 3 runs (64 to 71 atoms): 13 to 155 s each on 16 vCPUs (AMD EPYC).", "r²SCAN+rVV10 single point on a slab, with a search for lower electronic states, 2 runs (64 to 71 atoms): 57 to 275 s each on 16 vCPUs (AMD EPYC, Intel Xeon).", "optB88-vdW single point on a slab, with a search for lower electronic states, 2 runs (64 to 71 atoms): 25 to 28 s each on 16 vCPUs (AMD EPYC).", "RPBE single point on a slab, with a search for lower electronic states, 2 runs (64 to 71 atoms): 15 to 24 s each on 16 vCPUs (AMD EPYC).", "rev-vdW-DF2 force constants of an adsorbate by finite differences in the DFT code, 2 runs (71 atoms): 193 to 374 s each on 16 vCPUs (AMD EPYC, Intel Xeon)."]}